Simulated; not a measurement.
{"formula": "Ni21Ga2B6", "space_group": "Fm-3m", "property": "magnetocrystalline anisotropy and orbital moments", "method": {"name": "r²SCAN with spin–orbit coupling, by second variation with a local stand-in for r²SCAN's exchange–correlation kernel in the spins' response", "program": "dft", "known_error": "We haven't tested its orbital moments against measurements."}, "notes": ["Orbital moments are means over a site's atoms, within atomic spheres, in second variation, and positive where parallel to the atom's spin.", "The finest k-mesh has 125 points, with 155 empty bands and a smearing of 0.1 eV.", "An element's sites are numbered as they come in the structure.", "The remaining notes are on the crystal's structure and ground state.", "r²SCAN can give a metal moments that are too large, or that the real one lacks, and can choose the wrong order."], "structure": {"cell": {"a": 10.372}, "sites": [["Ni", "4a", 0, 0, 0], ["Ni", "32f", 0.3823, 0.3823, 0.3823], ["Ni", "48h", 0, 0.1686, 0.1686], ["Ga", "8c", 0.25, 0.25, 0.25], ["B", "24e", 0.2739, 0, 0]], "relaxed_in": "r²SCAN", "starting_structure": "a calculated one from the Materials Project"}, "values": {"anisotropy_constant_MJ_per_m3": null, "spin_magnetisation_T": 0.08, "orbital_moments_μB": {"spins along a": {"Ni1": 0.062, "Ni3": 0.007}}}, "ground_state": {"method": "r²SCAN", "program": "dft", "energy_above_hull_meV_per_atom": 0, "magnetic_order": "ferromagnetic"}, "notes_on_the_results": {"notes": ["Spin–orbit coupling is added to the collinear state by second variation. In r²SCAN the spin moments within atomic spheres are Ni1 0.68, Ni3 0.12 μB.", "The crystal and its order are cubic, so to second order in the coupling no direction is favoured. The fourth-order constant that is left isn't calculated. In a metal it is usually some hundredths of a MJ/m³, but can be much more where an atom has a large orbital moment."]}, "run_times": {"this_property": ["r²SCAN single point with force-theorem magnetic anisotropy (29 atoms, 5×5×5 k-mesh, spin-polarised): 53 s on 16 vCPUs (AMD EPYC)."]}}